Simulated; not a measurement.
{"material": "amorphous SiO₂/largely crystalline HfO₂ with an oxide layer of 50% Ca and 50% Pr", "family": "dipole layers between amorphous silica and largely crystalline hafnia", "design": {"dopant": "Pr", "codopant": "Ca", "share": 50}, "added_cations_1e14_per_cm2": {"Ca": 3.63, "Pr": 3.63}, "method": "Learned potentials made this structure. NEP89 quenched the two films, and PET-MAD relaxed them, and then, with every mass set to 25 u, melted the middle of the stack at 5000 K, held it at 3200 K for 4.5 ps, cooled it to 1400 K in 9 ps and then to 100 K, and relaxed it. r²SCAN in our DFT code at 500 eV (PAW, Γ point, dipole correction) then relaxed it for up to 12 steps, towards 0.12 eV/Å. Atoms tagged 0 stayed where the potentials put them, and those tagged 2 moved as one body. The undoped stacks' and crystalline oxides' values were calculated beforehand in our DFT code, with the same PAW files. A threshold shift is the vacuum step of a blank, which is the same stack with a layer of HfO₂, less this stack's. The learned potential is poor for open 4f shells, so it melted La in place of Pr, and only the DFT relaxation tells the two apart. There Pr is trivalent, with its 4f electrons held in the core, so their levels are left out of the gap.", "check_against_measurements": "This method missed its check: for six elements, differences between mean shifts were 0.32 V off, where 0.25 was allowed and predicting no change gives 0.44. That supports a large change's direction, and not its size. The other quantities are unchecked. No measured shift was compared for Ca. No measured shift was compared for Pr.", "limits": "There is no silicon channel, gate metal or fixed charge, and the layer was put at the interface by hand. The potentials have no explicit long-range electrostatics. PET-MAD's energies favour large dipoles more than r²SCAN's do, so it probably exaggerates differences between layers. The slab's free faces can set its gap. The melt's height is fixed by an assumed volume for each oxide, which the added thickness mostly repeats.", "note": "This is one small glass. Its step scatters from glass to glass by 0.6 to 1.2 V, depending on the layer, so only the mean of many is a prediction. A state's shares are as our DFT code divides it among the atoms, and another division would give other shares.", "caution": "Some of these results are doubtful; see the notes after them.", "zero_of_the_shifts": "The blank only adds HfO₂ to HfO₂, which should shift nothing, yet its vacuum step lies 0.26 ± 0.05 V from that of the stack with no layer, for an unknown cause. So the zero of these shifts is unsure by about that much, and those from the blank were mostly more negative than the measured ones.", "threshold_shift_of_all_cells_V": {"mean": -0.807, "standard_error": 0.086, "cells": 125, "mean_from_the_stack_with_no_layer": -0.549}, "left_out_of_the_mean_because": "the gap was under 0.2 eV", "r2SCAN": {"vacuum_step_hafnia_less_silica_eV": -1.315, "slab_gap_eV": 0.044, "highest_filled_state_shares": {"Si": 0.01, "O": 0.95, "Hf": 0.02, "Pr": 0.01, "Ca": 0.01}, "lowest_empty_state_shares": {"Si": 0.01, "O": 0.96, "Hf": 0.03, "Pr": 0.0, "Ca": 0.0}, "threshold_shift_V": -0.66, "largest_force_left_eV_per_angstrom": 0.099, "dopants": {"Ca": {"effective_coordination_number": 4.95, "oxygen_bond_angstrom": 2.367, "share_of_its_oxygens_on_Si": 0.63, "share_of_its_oxygens_on_Hf": 0.37}, "Pr": {"effective_coordination_number": 5.94, "oxygen_bond_angstrom": 2.448, "share_of_its_oxygens_on_Si": 0.43, "share_of_its_oxygens_on_Hf": 0.61}}, "Si_O_Si_bridges": 41, "oxygens_on_one_Si": 12, "O_O_bonds": 0}, "structure_from_the_learned_potentials": {"cell_angstrom": [10.5, 10.5, 29.0], "elements": "Si Si O O O Si O Si Si O O Si O O Si O O O O O O Si O O Si Si Si Si O O O Si O O O O Si O Si O O O O O Si O O O Si O O Si O Si O O Si O O O Si O Si O O O O O Si O Si O O O O Hf O Hf O Hf O O Hf O Hf Hf O O Hf O O O Hf O Hf O Hf O O O Hf O Hf O Hf Hf O Hf O O O O O O O O O O O O Hf O O O O Hf Hf O O Hf O O O Hf Hf Hf O Hf O O Hf O O O O O Pr O O O Ca Ca O O O Pr O Pr O Ca Pr Ca", "tags": "011011000100011110110110101111011001110111111100100100111010000011000100212111112222122221121212211111221112212111212121221212121222212221112211111111111111111111", "positions_angstrom": [[5.265, 9.789, 6.171], [7.798, 5.566, 9.277], [3.376, 7.08, 17.765], [4.364, 3.748, 6.576], [7.868, 0.645, 11.147], [10.242, 3.269, 12.856], [2.082, 4.79, 7.226], [4.171, 7.804, 8.184], [0.012, 1.104, 6.898], [3.153, 9.273, 11.755], [4.382, 6.175, 7.904], [0.307, 8.926, 5.906], [2.952, 1.602, 7.381], [5.275, 0.313, 10.957], [0.026, 8.927, 10.617], [6.724, 3.648, 15.111], [8.803, 3.387, 13.609], [5.263, 8.869, 7.548], [9.226, 2.505, 9.903], [0.039, 8.681, 12.168], [6.665, 4.502, 8.696], [2.803, 8.014, 10.76], [1.778, 2.923, 9.122], [0.81, 10.486, 6.009], [9.34, 1.212, 10.884], [8.231, 9.89, 6.143], [3.559, 5.754, 16.749], [6.682, 6.475, 12.106], [3.714, 4.403, 12.734], [10.275, 0.016, 10.437], [0.596, 0.721, 8.396], [7.741, 4.494, 14.21], [10.136, 1.754, 12.206], [3.448, 6.298, 5.535], [4.139, 8.991, 5.245], [7.252, 6.434, 10.551], [3.677, 0.266, 11.232], [6.323, 2.776, 10.854], [2.056, 1.378, 8.714], [2.253, 5.116, 16.036], [9.372, 8.185, 9.725], [4.905, 5.914, 15.883], [7.016, 5.035, 12.832], [7.31, 7.594, 13.057], [9.492, 4.122, 10.035], [3.282, 1.314, 12.352], [1.498, 8.148, 5.115], [10.365, 4.466, 8.702], [6.438, 1.287, 11.567], [6.758, 9.815, 5.484], [2.825, 8.132, 7.326], [5.653, 3.565, 9.608], [8.307, 6.558, 7.996], [2.994, 7.885, 5.718], [4.059, 8.089, 9.726], [2.868, 0.553, 9.822], [3.975, 5.412, 11.557], [8.932, 0.849, 6.535], [1.439, 8.402, 9.984], [9.318, 9.075, 5.217], [3.603, 5.219, 6.796], [0.397, 2.699, 6.787], [4.455, 2.186, 7.182], [5.073, 0.924, 6.345], [4.491, 4.54, 10.217], [10.179, 4.331, 11.556], [5.297, 2.321, 8.581], [10.45, 8.149, 7.324], [1.056, 3.74, 7.896], [5.088, 6.545, 11.958], [9.045, 8.014, 8.154], [8.076, 9.159, 7.576], [1.993, 5.751, 23.825], [2.02, 7.139, 19.904], [8.988, 5.751, 23.822], [8.879, 8.615, 18.508], [7.162, 9.84, 18.387], [3.662, 5.775, 19.74], [1.996, 1.828, 20.185], [7.056, 0.715, 19.805], [8.981, 2.942, 23.881], [1.987, 0.501, 23.831], [0.239, 1.793, 23.459], [0.243, 0.539, 21.876], [0.109, 9.321, 15.971], [8.995, 9.63, 22.362], [8.993, 0.502, 23.833], [0.238, 3.265, 22.073], [3.74, 7.041, 23.457], [5.364, 1.847, 19.664], [5.494, 4.643, 20.232], [5.49, 8.191, 23.884], [7.144, 5.911, 19.666], [5.486, 0.5, 23.818], [1.948, 8.558, 18.431], [7.248, 0.534, 21.875], [1.991, 4.378, 22.354], [7.717, 2.042, 18.497], [1.983, 4.691, 20.289], [0.285, 7.75, 14.858], [9.09, 3.528, 18.239], [2.112, 9.398, 16.467], [8.986, 4.376, 22.356], [7.226, 5.787, 21.875], [0.3, 5.955, 19.719], [3.611, 0.866, 19.737], [10.258, 0.501, 15.055], [5.483, 4.381, 22.358], [1.993, 2.943, 23.882], [7.131, 7.343, 18.058], [1.99, 8.193, 23.883], [0.164, 9.845, 18.18], [1.925, 9.789, 20.145], [3.756, 9.74, 18.418], [7.245, 8.511, 22.072], [9.006, 4.539, 20.205], [5.486, 5.749, 23.836], [8.997, 10.122, 20.189], [3.728, 0.532, 21.87], [8.954, 7.107, 19.877], [5.491, 9.622, 22.354], [5.483, 2.941, 23.882], [0.241, 7.409, 17.988], [3.741, 8.508, 22.064], [5.486, 9.844, 20.268], [3.735, 1.792, 23.451], [3.886, 0.198, 16.454], [3.737, 3.255, 22.057], [0.214, 4.796, 18.126], [7.24, 7.04, 23.459], [0.243, 8.511, 22.062], [0.245, 5.788, 21.87], [7.233, 3.261, 22.063], [0.403, 0.707, 19.769], [0.243, 7.045, 23.453], [1.992, 9.629, 22.356], [3.744, 5.784, 21.873], [5.513, 8.636, 18.497], [9.492, 3.291, 16.299], [2.829, 1.311, 15.116], [7.236, 1.795, 23.453], [8.995, 8.191, 23.885], [10.498, 2.075, 18.449], [5.269, 9.016, 16.455], [5.313, 7.095, 19.787], [8.735, 8.704, 16.474], [1.298, 2.782, 16.416], [3.336, 1.648, 17.781], [2.717, 6.46, 11.242], [6.362, 1.474, 13.15], [9.588, 7.083, 13.173], [1.367, 0.699, 13.427], [7.384, 4.727, 18.074], [0.945, 3.215, 13.873], [8.52, 5.747, 14.884], [4.532, 2.716, 13.965], [3.871, 4.682, 18.003], [6.714, 7.393, 15.575], [5.461, 1.414, 16.044], [0.066, 5.931, 16.159], [5.629, 3.149, 17.677], [8.053, 1.673, 15.142]]}, "structure_after_r2SCAN": {"cell_angstrom": [10.5, 10.5, 29.0], "elements": "Si Si O O O Si O Si Si O O Si O O Si O O O O O O Si O O Si Si Si Si O O O Si O O O O Si O Si O O O O O Si O O O Si O O Si O Si O O Si O O O Si O Si O O O O O Si O Si O O O O Hf O Hf O Hf O O Hf O Hf Hf O O Hf O O O Hf O Hf O Hf O O O Hf O Hf O Hf Hf O Hf O O O O O O O O O O O O Hf O O O O Hf Hf O O Hf O O O Hf Hf Hf O Hf O O Hf O O O O O Pr O O O Ca Ca O O O Pr O Pr O Ca Pr Ca", "tags": "011011000100011110110110101111011001110111111100100100111010000011000100212111112222122221121212211111221112212111212121221212121222212221112211111111111111111111", "positions_angstrom": [[5.265, 9.789, 6.171], [7.768, 5.583, 9.253], [2.919, 6.865, 17.623], [4.364, 3.748, 6.576], [7.896, 0.7, 11.311], [9.953, 3.383, 12.906], [2.082, 4.79, 7.226], [4.171, 7.804, 8.184], [0.012, 1.104, 6.898], [3.092, 9.203, 11.743], [4.382, 6.175, 7.904], [0.307, 8.926, 5.906], [2.952, 1.602, 7.381], [5.25, 0.26, 10.913], [0.014, 8.948, 10.604], [6.344, 3.501, 14.974], [8.416, 3.202, 13.448], [5.263, 8.869, 7.548], [9.206, 2.528, 9.951], [0.036, 8.618, 12.156], [6.665, 4.502, 8.696], [2.747, 7.96, 10.706], [1.775, 2.92, 9.132], [0.81, 10.486, 6.009], [9.358, 1.282, 10.972], [8.231, 9.89, 6.143], [3.265, 5.558, 16.626], [6.494, 6.434, 12.025], [3.511, 4.331, 12.641], [10.331, 0.071, 10.592], [0.596, 0.721, 8.396], [7.394, 4.338, 14.092], [10.21, 1.894, 12.256], [3.448, 6.298, 5.535], [4.139, 8.991, 5.245], [7.185, 6.443, 10.531], [3.645, 0.183, 11.174], [6.301, 2.746, 10.843], [2.056, 1.378, 8.714], [2.022, 4.813, 15.928], [9.334, 8.247, 9.734], [4.601, 5.829, 15.792], [6.76, 4.974, 12.721], [7.125, 7.53, 13.013], [9.44, 4.156, 10.007], [3.131, 1.195, 12.285], [1.498, 8.148, 5.115], [10.365, 4.466, 8.702], [6.377, 1.264, 11.55], [6.758, 9.815, 5.484], [2.825, 8.132, 7.326], [5.645, 3.556, 9.593], [8.307, 6.558, 7.996], [2.994, 7.885, 5.718], [4.035, 8.082, 9.727], [2.865, 0.49, 9.773], [3.828, 5.342, 11.481], [8.932, 0.849, 6.535], [1.403, 8.434, 9.937], [9.318, 9.075, 5.217], [3.603, 5.219, 6.796], [0.397, 2.699, 6.787], [4.455, 2.186, 7.182], [5.073, 0.924, 6.345], [4.448, 4.498, 10.178], [9.921, 4.451, 11.605], [5.297, 2.321, 8.581], [10.45, 8.149, 7.324], [1.056, 3.74, 7.896], [4.904, 6.518, 11.888], [9.045, 8.014, 8.154], [8.076, 9.159, 7.576], [1.518, 5.57, 23.667], [1.569, 6.964, 19.783], [8.513, 5.57, 23.664], [8.418, 8.446, 18.322], [6.713, 9.685, 18.218], [3.28, 5.605, 19.594], [1.483, 1.654, 20.046], [6.593, 0.509, 19.684], [8.507, 2.761, 23.723], [1.512, 0.32, 23.673], [-0.236, 1.612, 23.301], [-0.232, 0.358, 21.718], [-0.308, 9.179, 15.791], [8.52, 9.449, 22.204], [8.518, 0.321, 23.675], [-0.236, 3.084, 21.915], [3.266, 6.86, 23.299], [4.9, 1.639, 19.457], [5.059, 4.469, 20.078], [5.015, 8.01, 23.726], [6.702, 5.747, 19.512], [5.011, 0.32, 23.66], [1.517, 8.354, 18.253], [6.773, 0.353, 21.717], [1.516, 4.198, 22.196], [7.369, 1.902, 18.552], [1.521, 4.513, 20.073], [-0.108, 7.585, 14.712], [8.668, 3.39, 18.137], [1.686, 9.194, 16.309], [8.511, 4.195, 22.198], [6.751, 5.606, 21.717], [-0.182, 5.809, 19.543], [3.18, 0.656, 19.558], [10.014, 0.353, 14.825], [5.008, 4.2, 22.2], [1.518, 2.762, 23.724], [6.718, 7.186, 17.883], [1.516, 8.012, 23.725], [-0.291, 9.703, 17.976], [1.446, 9.637, 19.972], [3.307, 9.546, 18.254], [6.77, 8.33, 21.914], [8.592, 4.384, 20.041], [5.011, 5.568, 23.678], [8.539, 9.913, 20.014], [3.253, 0.351, 21.712], [8.5, 6.945, 19.708], [5.016, 9.441, 22.196], [5.008, 2.76, 23.724], [-0.202, 7.252, 17.835], [3.266, 8.326, 21.906], [4.992, 9.664, 20.096], [3.26, 1.611, 23.293], [3.444, 0.015, 16.289], [3.262, 3.074, 21.899], [-0.243, 4.655, 17.904], [6.765, 6.859, 23.301], [-0.232, 8.33, 21.904], [-0.23, 5.607, 21.712], [6.758, 3.08, 21.905], [-0.112, 0.468, 19.608], [-0.232, 6.864, 23.295], [1.517, 9.448, 22.198], [3.27, 5.603, 21.715], [5.084, 8.469, 18.303], [8.986, 2.808, 16.23], [2.418, 1.119, 14.918], [6.761, 1.614, 23.295], [8.52, 8.01, 23.727], [10.191, 1.955, 18.318], [4.834, 8.87, 16.287], [4.882, 6.923, 19.597], [8.289, 8.647, 16.28], [0.916, 2.512, 16.198], [2.793, 1.438, 17.634], [2.584, 6.392, 11.113], [6.119, 1.373, 13.122], [9.38, 6.934, 12.914], [1.173, 0.161, 13.129], [6.991, 4.553, 17.924], [0.387, 3.765, 14.111], [8.205, 5.543, 14.813], [4.207, 2.542, 13.875], [3.599, 4.514, 17.885], [6.411, 7.284, 15.394], [5.011, 1.272, 15.948], [-0.127, 5.667, 15.825], [5.296, 2.96, 17.559], [7.654, 1.425, 14.902]]}, "notes_on_the_results": {"known_limit": "Where our DFT code holds a lanthanide's 4f shell in the core, it uses pslibrary's PAW files with an added f projector. That projector was set by agreement with VASP, so a repeat in VASP isn't wholly independent. "}, "run_times": ["melt and quench of 2 cells with the learned potential PET-MAD, 64 runs (162 atoms): 2,072 to 5,404 s each on 4 vCPUs (AMD EPYC, Intel Xeon).", "r²SCAN relaxation in our DFT code, 126 runs (162 atoms): 146 to 1,388 s each on 16 vCPUs (AMD EPYC, Intel Xeon).", "HSE06 single point in our DFT code, 4 runs (162 atoms): 453 to 1,267 s each on 16 vCPUs (AMD EPYC, Intel Xeon)."]}